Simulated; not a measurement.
{"formula": "SrCoPaO5", "space_group": "C2/c", "property": "Bader charges", "method": {"name": "r²SCAN+U (U = 2.3 eV on Co), with Bader's analysis of the density", "program": "our DFT code", "known_error": "In our tests on over 100 crystals, our DFT code's and VASP's mean charges of an element differed by 0.01 e in the median, and by about 0.3 e at most, in perchlorates, where our DFT code's match a calculation with all the electrons."}, "notes": ["A Bader charge is not an oxidation state: in a salt it's usually smaller, and in an alloy it also counts how the atoms share the space.", "Our own script averages the atoms' charges, and gives any maximum of the density on a bond between two like atoms of a non-metal or metalloid to those atoms.", "The values leave out spin–orbit coupling.", "The remaining notes are on the crystal's structure and ground state.", "Few compounds of Pa have been made, so a missing competing phase is likelier than usual.", "In our tests on oxides, the gap in r²SCAN with a U missed measured ones by 0.5 eV on average, and was about as often too wide as too narrow.", "r²SCAN+U can choose the wrong magnetic order, or give one to a crystal that really has none."], "values": {"mean_charges_e": {"Sr": 1.66, "Co": 1.65, "Pa": 2.97, "O": -1.26}, "mean_basin_volumes_Å3": {"Sr": 18.0, "Co": 10.3, "Pa": 15.7, "O": 16.2}}, "structure": {"cell": {"a": 7.016, "b": 9.771, "c": 7.875, "beta": 112.04}, "sites": [["Sr", "4e", 0, 0.3375, 0.25], ["Co", "4e", 0, 0.6802, 0.25], ["Pa", "4a", 0, 0, 0], ["O", "4e", 0, 0.0867, 0.25], ["O", "8f", 0.1045, 0.2025, 0.6181], ["O", "8f", 0.1766, 0.4449, 0.9125]], "relaxed_in": "r²SCAN+U (U = 2.3 eV on Co)", "starting_structure": "a calculated one from the Alexandria database"}, "ground_state": {"method": "r²SCAN+U", "program": "our DFT code", "energy_above_hull_meV_per_atom": 124, "magnetic_order": "antiferromagnetic"}, "run_times": {"this_property": ["Our DFT code, r²SCAN+U single point with Bader charges (32 atoms, 80 k-points, spin-polarised): 97 s on 16 vCPUs (Intel Xeon)."]}}